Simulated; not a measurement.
{"formula": "MgTiPd4Zn2", "space_group": "P4/mmm", "property": "orbital make-up of the electronic states", "method": {"name": "r²SCAN, with Löwdin's projections of the states", "program": "our DFT code", "known_error": "In our tests on 61 crystals, our DFT code and VASP agreed within 0.05 eV on a centre and 1 point on a share nine times in ten, but another choice of orbitals often changes a share by 10 to 60% of itself, and typically moves a centre by 0.1 eV, or by 0.3 for an early metal's d and 0.7 for a metal's p."}, "notes": ["Our DFT code projects the states on free atoms' orbitals, made orthogonal by Löwdin's method, and our own script averages over energy, so counts and shares are approximate.", "A shell's centre is the mean energy of the middle 80% of its filled states, over all its element's atoms, and its marks are the means around their 10% and 90% points. Its count includes its share of the bonds, so a formally empty shell has one too.", "In our tests against measurement (in arXiv:1505.05245 and arXiv:2007.11150), r²SCAN put the d states of Zn and Cd 1.6 to 3.2 eV too high.", "Energies are from the Fermi level, and states are counted down to −12 eV, or −17 for Ti 3d and Zn 3d. A shell may have gaps between its marks, so its centre is a mean and needn't be a level. Weight in a distant band can pull a mark far out, and the centre too.", "Densities of states are of both spins, and are converged to about 5%, except beside narrow peaks and in dips. Those at the Fermi level are averaged over about 0.1 eV, so beside a steep edge they take in its tail.", "The rest of the states lies in shells that aren't named, such as most elements' outer s, or in no orbital, as between the atoms. Most metals' empty p shells aren't projected on, so their neighbours' counts and shares take in part of that weight."], "structure": {"cell": {"a": 4.477, "c": 5.863}, "sites": [["Mg", "1a", 0, 0, 0], ["Ti", "1d", 0.5, 0.5, 0.5], ["Pd", "4i", 0, 0.5, 0.2514], ["Zn", "1b", 0, 0, 0.5], ["Zn", "1c", 0.5, 0.5, 0]], "relaxed_in": "r²SCAN", "starting_structure": "a calculated one from the Open Quantum Materials Database"}, "values": {"filled_shells": {"Ti 3d": {"electrons_per_atom": 2.8, "centre_eV": -2.39, "lower_mark_eV": -5.2, "upper_mark_eV": -0.2}, "Pd 4d": {"electrons_per_atom": 9.5, "centre_eV": -3.57, "lower_mark_eV": -5.2, "upper_mark_eV": -2.3}, "Zn 3d": {"electrons_per_atom": 10.0, "centre_eV": -7.41, "lower_mark_eV": -7.5, "upper_mark_eV": -6.8}}, "states_at_the_fermi_level_per_eV_per_atom": 0.51, "mean_states_per_eV_per_atom_in_ranges_from_the_fermi_level": {"−1.5 to 0 eV": 0.34, "−0.3 to 0 eV": 0.51, "0 to 0.3 eV": 0.52, "0 to 1.5 eV": 0.61}, "shares_at_the_fermi_level_percent": {"Ti 3d": 42, "Pd 4d": 20, "the rest": 38}, "states_at_the_fermi_level_per_eV_per_atom_of_its_element": {"Ti 3d": 1.71, "Pd 4d": 0.2, "Zn 3d": 0.008}}, "ground_state": {"method": "r²SCAN", "program": "our DFT code", "energy_above_hull_meV_per_atom": 22, "magnetic_order": "none"}, "notes_on_the_results": {"notes": ["Within 1.5 eV of the Fermi level the density of states, per eV and atom and averaged over about 0.1 eV, is highest (0.99) at the upper end of that range. Within 1.5 eV of the Fermi level it is lowest (0.19) at −1.00 eV."]}, "run_times": {"this_property": ["Our DFT code, r²SCAN single point with density of states (8 atoms, 384 k-points, 2,475-point k-mesh for the density of states): 43 s on 4 vCPUs (AMD EPYC)."]}}